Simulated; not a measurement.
{"formula": "Zn(VO)2(PO4)2", "space_group": "Fdd2", "property": "orbital make-up of the electronic states", "method": {"name": "r²SCAN+U (U = 1 eV on V), with Löwdin's projections of the states", "program": "our DFT code", "known_error": "In our tests on eleven compounds of Cr to Ni, VASP's U, which acts on other orbitals than our DFT code's, gave the d states 1 to 9 points more of the valence edge, in one made the lowest empty state another band's, and moved the d states' centre up by up to 0.4 eV and the anion's p down by up to 0.6 in the five where those were compared, while another choice of orbitals often changes a share by 10 to 60% of itself."}, "notes": ["Our DFT code projects the states on free atoms' orbitals, made orthogonal by Löwdin's method, and our own script averages over energy, so counts and shares are approximate.", "A shell's centre is the mean energy of the middle 80% of its filled states, over all its element's atoms, and its marks are the means around their 10% and 90% points. Its count includes its share of the bonds, so a formally empty shell has one too.", "What a shell has below the lowest energy that is counted, as in the 2s bands of N, O and F, is left out, so its count can be short.", "In our tests against measurement (in arXiv:1505.05245 and arXiv:2007.11150), r²SCAN put the d states of Zn and Cd 1.6 to 3.2 eV too high.", "Energies are from the valence-band top, and states are counted down to −12 eV, or −17 for Zn 3d. A shell may have gaps between its marks, so its centre is a mean and needn't be a level. Weight in a distant band can pull a mark far out, and the centre too.", "The U lowers the filled states of the shell that it acts on and raises the empty ones, so these figures depend on its size.", "The shares of the highest filled and the lowest empty state are means over any states that are degenerate with them. Those within 0.3 eV can differ, since a flatter band nearby can outweigh that state.", "The rest of the states lies in shells that aren't named, such as most elements' outer s, or in no orbital, as between the atoms. Most metals' empty p shells aren't projected on, so their neighbours' counts and shares take in part of that weight.", "The remaining notes are on the crystal's structure and ground state.", "r²SCAN+U can choose the wrong magnetic order, or give one to a crystal that really has none.", "A U can give moments to a compound with one d electron that really has none, as it does the metal SrVO₃, and VO₂, whose ions really pair."], "caution": "The crystal's structure or ground state is in some doubt; see the notes after the results.", "structure": {"cell": {"a": 11.126, "b": 15.916, "c": 7.129}, "sites": [["Zn", "8a", 0, 0, 0], ["V", "16b", 0.1091, 0.115, 0.6254], ["P", "16b", 0.0056, 0.2927, 0.5087], ["O", "16b", 0.0091, 0.4185, 1.0098], ["O", "16b", 0.0082, 0.1401, 0.8566], ["O", "16b", 0.0194, 0.339, 0.6935], ["O", "16b", 0.1136, 0.2339, 0.4686], ["O", "16b", 0.1103, 0.2625, 0.0299]], "relaxed_in": "r²SCAN+U (U = 1 eV on V)", "starting_structure": "a calculated one from the Alexandria database"}, "values": {"filled_shells": {"Zn 3d": {"electrons_per_atom": 10.0, "centre_eV": -5.77, "lower_mark_eV": -6.6, "upper_mark_eV": -4.7}, "V 3d": {"electrons_per_atom": 2.9, "centre_eV": -3.2, "lower_mark_eV": -6.4, "upper_mark_eV": -0.1}, "P 3p": {"electrons_per_atom": 1.0, "centre_eV": -6.23, "lower_mark_eV": -7.3, "upper_mark_eV": -3.5}, "O 2p": {"electrons_per_atom": 5.0, "centre_eV": -3.87, "lower_mark_eV": -7.2, "upper_mark_eV": -1.7}}, "shares_within_0.3_eV_of_the_valence_band_top_percent": {"V 3d": 70, "O 2p": 27, "P 3p": 1, "the rest": 3}, "shares_within_0.3_eV_of_the_conduction_band_bottom_percent": {"V 3d": 79, "O 2p": 19, "the rest": 2}, "shares_of_the_highest_filled_state_percent": {"V 3d": 64, "O 2p": 33, "P 3p": 1, "the rest": 2}, "shares_of_the_lowest_empty_state_percent": {"V 3d": 82, "O 2p": 15, "P 3p": 1, "the rest": 2}, "other_spins_edge_below_the_valence_band_top_eV": 1.33, "other_spins_edge_above_the_conduction_band_bottom_eV": 0.84, "top_and_bottom_have_opposite_spins": false}, "ground_state": {"method": "r²SCAN+U", "program": "our DFT code", "energy_above_hull_meV_per_atom": 54, "magnetic_order": "ferromagnetic", "kind_of_order_is_decided_in_this_method": false}, "notes_on_the_results": {"notes": ["The remaining notes are on the crystal's structure and ground state.", "The magnetic order is undecided, since the lowest states are too close to rank with confidence.", "The electrons with a U may settle in several states, and this is the lowest that a search found in this cell."]}, "run_times": {"this_property": ["Our DFT code, r²SCAN+U single point with density of states (30 atoms, 5×5×5 k-mesh, 10×10×10 k-mesh for the density of states, spin-polarised): 4.7 min on 16 vCPUs (AMD EPYC)."]}}